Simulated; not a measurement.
{"formula": "Co2SeS", "space_group": "P2", "property": "electric field gradients and quadrupole couplings", "method": {"name": "r²SCAN+rVV10", "program": "dft", "known_error": "In our tests on 74 crystals, none a known magnet or with a U, 83 quadrupole couplings lay typically 10% from the measured ones, but small ones can be far off, and in four salts with nearly degenerate d orbitals Fe's Mössbauer splittings were mostly 1.6 to 3 times too large."}, "notes": ["The gradients are for atoms at rest. Vzz is the tensor's principal value of largest size. A coupling is the size of eQVzz/h, for the isotope's tabulated quadrupole moment Q (Stone, IAEA, INDC(NDS)-0833, 2021). A site's number counts its element's sites in the structure's order.", "The gradients are those of the magnetic state, whose order, uneven filling of the orbitals or slight distortion can give a site a gradient or an asymmetry that the structure's symmetry forbids. Where it makes a site's atoms differ, the largest is given. An NQR line leaves out the hyperfine field of that order, which would split it.", "The remaining notes are on the crystal's structure and ground state.", "Without a U, r²SCAN+rVV10 can turn an insulating sulfide or selenide with moments into a metal, as r²SCAN did GaV₄S₈ in our tests, though most such metals had no gap in HSE06 either.", "r²SCAN+rVV10 can give a metal moments that are too large, or that the real one lacks, and can choose the wrong order.", "r²SCAN puts the magnetic metals Cr, Fe and Co too low in energy beside many of their compounds, so this crystal's energy above the hull may be too high."], "caution": "Some of these results are doubtful; see the notes after them.", "values": {"sites": {"Co1": {"Vzz_1e21_V_per_m2": -2.46, "asymmetry": 0.03, "Vzz_axis": "at 38° to its shortest bond (to S)", "isotope": "59Co", "quadrupole_coupling_size_MHz": 24.9, "highest_NQR_line_MHz": 5.34}, "Co2": {"Vzz_1e21_V_per_m2": -2.09, "asymmetry": 0.41, "Vzz_axis": "at 64° to its shortest bond (to S)", "isotope": "59Co", "quadrupole_coupling_size_MHz": 21.2, "highest_NQR_line_MHz": 4.47}, "Se": {"Vzz_1e21_V_per_m2": -4.56, "asymmetry": 0.26}, "S": {"Vzz_1e21_V_per_m2": -3.31, "asymmetry": 0.23, "isotope": "33S", "quadrupole_coupling_size_MHz": 5.56, "highest_NQR_line_MHz": 2.8}}}, "structure": {"cell": {"a": 3.591, "b": 5.172, "c": 3.772, "beta": 90.3}, "sites": [["Co", "1a", 0, 0, 0], ["Co", "1d", 0.5, 0.0337, 0.5], ["Se", "1b", 0, 0.7337, 0.5], ["S", "1c", 0.5, 0.2551, 0]], "relaxed_in": "r²SCAN+rVV10", "starting_structure": "a calculated one from the Alexandria database"}, "ground_state": {"method": "r²SCAN+rVV10", "program": "dft", "energy_above_hull_meV_per_atom": 126, "magnetic_order": "antiferromagnetic"}, "notes_on_the_results": {"notes": ["By Löwdin's projections, Co1's d orbitals hold 7.76 electrons, and dxy + dx²−y² − (dxz + dyz)/2 − dz² is −0.02, with z along the axis of Vzz; Co2's d orbitals hold 7.77 electrons, and dxy + dx²−y² − (dxz + dyz)/2 − dz² is −0.07, with z along the axis of Vzz. These counts move charge from anions to cations, so they compare only between sites with like neighbours, and to about 0.03 electron. A positive imbalance makes Vzz more positive, but uneven p orbitals, which aren't counted, often outweigh it.", "At Se and S, a coarser mesh of k-points may change the gradient by up to a quarter, or by 0.04 × 10²¹ V/m² where it is small.", "The remaining notes are on the crystal's structure and ground state.", "The crystal's structure is within 0.1 Å of space group Pmm2.", "The crystal's relaxation began in space group Amm2 with 4 atoms in the primitive cell, and didn't keep that symmetry."]}, "run_times": {"this_property": ["r²SCAN+rVV10 single point with electric field gradients (8 atoms, 3,328 k-points, spin-polarised): 16 min on 16 vCPUs (Intel Xeon).", "r²SCAN+rVV10 single point with electric field gradients (8 atoms, 1,440 k-points, spin-polarised): 13 min on 32 vCPUs (Intel Xeon).", "r²SCAN+rVV10 single point with electric field gradients, with its SCF unconverged (8 atoms, 1,440 k-points, spin-polarised): 13 min on 16 vCPUs (Intel Xeon).", "r²SCAN+rVV10 single point (8 atoms, 720 k-points, spin-polarised): 1.8 min on 16 vCPUs (AMD EPYC).", "Together these used 15 vCPU-hours."]}}